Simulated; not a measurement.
{"formula": "Ag3Ni2O4", "space_group": "P6_3/mmc", "property": "relaxed structure and formation energy", "method": {"name": "r²SCAN+U (U = 2.4 eV on Ni)", "program": "dft", "known_error": "On oxides and halides with a U in our tests, it missed measured formation enthalpies by 0.03 eV per atom and volumes by 1% on average. Its competing phases and elements may have used any of our builds. Put on one zero, their energies agreed within 0.13 meV per atom in nine of ten, but about one magnetic run in fifty ended in another state."}, "notes": ["A learned potential took the relaxation's first steps, and DFT finished it. No distortion of lower symmetry was looked for, except any that an order of spins or orbitals brings, so the crystal may be unstable against one.", "The hull is built from a list of measured and predicted phases of these elements, in the same method. Most of those were relaxed by a learned potential and then loosely by DFT, which in a few left the potential's cell as it was.", "The energies of the metals with a U, and of O₂, F₂ and Cl₂, each have a shift that is fitted to measured formation enthalpies.", "The states at the Fermi level are averaged over about 0.1 eV.", "A label such as Ag1 counts that element's sites, in the structure's order.", "The formation energy is relative to fcc Ag, Ni's fitted energy and O₂'s fitted energy.", "Our list of phases has no other structure of this formula, so none was compared.", "r²SCAN+U can choose the wrong magnetic order, or give one to a crystal that really has none."], "caution": "Some of these results are doubtful; see the notes after them.", "values": {"formation_energy_eV_per_atom": -0.66, "energy_above_hull_meV_per_atom": 20, "band_gap_eV": 0.0, "states_at_fermi_level_per_eV_per_atom": 0.39, "unenhanced_sommerfeld_coefficient_mJ_per_K2_per_mol_of_atoms": 0.92, "density_g_per_cm3": 7.95, "volume_Å3_per_atom": 11.72, "magnetic_order": "antiferromagnetic", "kind_of_order_is_decided_in_this_method": false, "net_moment_μB_per_formula_unit": 0.0, "dimensions_of_bonding": 3, "is_polar": false, "nearest_neighbours_Å": {"Ni–O": 1.97, "Ag–O": 2.05}, "neighbours": {"Ag1": "2 O at 2.05 Å (180° apart) and 6 Ag at 2.95 Å", "Ag2": "3 O at 2.44 Å and 9 Ag (3 at 2.83 and 6 at 2.95 Å)", "Ni": "6 O (3 at 1.97 and 3 at 2.01 Å) [NiO₆ octahedron, angles 84 to 97°]", "O1": "3 Ni at 2.01 Å and 3 Ag at 2.44 Å", "O2": "3 Ni at 1.97 Å and 1 Ag at 2.05 Å"}, "shortest_distances_of_other_pairs_Å": {"Ni–Ni": 2.95, "Ag–Ni": 3.29}, "lowest_mixture_of_other_formulas": [{"formula": "AgNiO2", "space_group": "P6_3/mmc", "share_of_atoms": 0.667, "formation_energy_eV_per_atom": -0.76, "structure_is_from": "the Materials Project"}, {"formula": "Ag3O", "space_group": "P-31m", "share_of_atoms": 0.222, "formation_energy_eV_per_atom": -0.165, "structure_is_from": "the Materials Project"}, {"formula": "NiO", "space_group": "Fm-3m", "share_of_atoms": 0.111, "formation_energy_eV_per_atom": -1.234, "structure_is_from": "the Materials Project"}], "energy_above_that_mixture_meV_per_atom": 20}, "measured": ["Measured at an unlisted temperature: a = 2.933 Å and c = 28.313 Å (Sörgel and Jansen, Journal of Solid State Chemistry, 2006; COD 1510021). The relaxed volume is the same. In the measured cell, the relaxed fractional coordinates put every atom within 0.07 Å of its measured place.", "Measured: volume 11.72 Å³/atom (diffraction)."], "structure": {"cell": {"a": 2.953, "c": 27.931}, "sites": [["Ag", "2c", "1/3", "2/3", 0.25], ["Ag", "4f", "1/3", "2/3", 0.0405], ["Ni", "4f", "1/3", "2/3", 0.6411], ["O", "4e", 0, 0, 0.1029], ["O", "4f", "1/3", "2/3", 0.1765]], "relaxed_in": "r²SCAN+U (U = 2.4 eV on Ni)", "before_relaxation": {"source": "a measured one from the Crystallography Open Database", "space_group": "P6_3/mmc", "cell": {"a": 2.933, "c": 28.313}, "sites": [["Ag", "2c", "1/3", "2/3", 0.25], ["Ag", "4f", "1/3", "2/3", 0.0402], ["Ni", "4f", "1/3", "2/3", 0.642], ["O", "4e", 0, 0, 0.1051], ["O", "4f", "1/3", "2/3", 0.1774]]}}, "notes_on_the_results": {"notes": ["Through its 2 O, Ag1 shares corners with 6 Ni. Through its 3 O, Ag2 shares edges with 3 Ni, and corners with 6 Ag (Ag–O–Ag 75°) and 3 Ni. Through its 6 O, Ni shares edges with 3 Ag and 6 Ni, and corners with 6 Ag.", "The relaxed crystal is itself among the listed phases, one from the Materials Project, and the Materials Project or the COD lists a sample in its space group.", "The magnetic order is undecided, since the lowest states are too close to rank with confidence.", "Occupations of the d shells' natural orbitals, out of 1 for each spin, with U = 2.4 eV on Ni: Ni, majority 1.00, 0.99 × 2, 0.90 × 2 and minority 1.00 × 3, 0.22 × 2.", "The electrons with a U may settle in several states, and this is the lowest that a search found in this cell.", "The crystal comes out as a metal with its U, which suits insulators: a U favours moments, and an order of charges or orbitals that would open a gap can be missed."]}, "run_times": {"relaxation_and_ground_state": ["r²SCAN+U single point, 5 runs (18 atoms): from 13 s (64 k-points, spin-polarised) to 19 s (338 k-points, light settings) on 4 vCPUs (AMD EPYC), summing to 81 s.", "r²SCAN+U single point, 15 runs (spin-polarised): from 11 s (18 atoms, 338 k-points, light settings) to 66 s (36 atoms, 196 k-points, light settings) on 16 vCPUs (AMD EPYC), summing to 8.2 min.", "r²SCAN+U search for the lowest filling of the orbitals, 2 runs (18 atoms, 25 k-points, spin-polarised, light settings): 18 to 36 s each on 4 vCPUs (AMD EPYC).", "r²SCAN+U relaxation (18 atoms, 294 k-points, spin-polarised, 6 steps): 32 s on 16 vCPUs (AMD EPYC).", "r²SCAN+U single point with band energies (18 atoms, 578 k-points, bands at 122 k-points, spin-polarised): 58 s on 16 vCPUs (AMD EPYC).", "Together these used 2.7 vCPU-hours."]}}